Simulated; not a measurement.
{"formula": "ScHfInAl", "space_group": "P4mm", "property": "magnetic ground state among collinear orders", "method": {"name": "r²SCAN", "program": "dft", "known_error": "On metals with no moment on V to Ni or in an f shell in our tests, it told rightly whether a magnet has a net moment or is an antiferromagnet in 4 of 7, gave moments to 7 of 18 that have no magnetic order, and made weak magnets' moments several times too large. Its competing phases and elements may have used any of our builds. Put on one zero, their energies agreed within 0.13 meV per atom in nine of ten, but about one magnetic run in fifty ended in another state."}, "notes": ["The moments are spins alone, and a site's is that within a sphere whose radius is about 0.4 of its atom's shortest bond.", "The values with spin–orbit coupling rest on a further run, with no atom moved and the spins started along c. All the others leave it out.", "The polarisation is averaged over about 0.1 eV.", "r²SCAN can give a metal moments that are too large, or that the real one lacks, and can choose the wrong order."], "caution": "Some of these results are doubtful; see the notes after them.", "values": {"magnetic_order": "ferromagnetic", "kind_of_order_is_decided_in_this_method": false, "net_moment_μB_per_formula_unit": 0.56, "magnetisation_T": 0.081, "site_moments_μB": {"Sc": 0.36}, "spin_polarisation_at_fermi_level_percent": 28, "with_spin_orbit": {"sizes_of_spin_moments_μB": {"Sc": 0.36}, "net_spin_moment_μB_per_formula_unit": 0.57}, "without_it_on_the_same_k_points": {"sizes_of_spin_moments_μB": {"Sc": 0.36}, "net_spin_moment_μB_per_formula_unit": 0.57}, "list_of_orders": [{"order": "parallel spins", "energy_meV_per_magnetic_atom": 0}, {"order": "spins opposed in none of the Sc–Sc pairs at 3.05 Å and all at 8.74 Å", "energy_meV_per_magnetic_atom": 0.5}, {"order": "spins opposed in 1/4 of the Sc–Sc pairs at 3.05 Å and none at 8.74 Å", "energy_meV_per_magnetic_atom": 14.4}, {"order": "spins opposed in half of the Sc–Sc pairs at 3.05 Å and none at 8.74 Å", "energy_meV_per_magnetic_atom": 17.1}]}, "structure": {"cell": {"a": 3.054, "c": 8.717}, "sites": [["Sc", "1a", 0, 0, 0], ["Hf", "1a", 0, 0, 0.4667], ["In", "1b", 0.5, 0.5, 0.7323], ["Al", "1b", 0.5, 0.5, 0.2376]], "relaxed_in": "r²SCAN", "starting_structure": "a calculated one from the Alexandria database"}, "ground_state": {"method": "r²SCAN", "program": "dft", "energy_above_hull_meV_per_atom": 96}, "notes_on_the_results": {"notes": ["By their coarse meshes of k-points, the list's energies can be several meV off.", "The magnetic order is undecided, since the lowest states are too close to rank with confidence. One of them has opposed spins and no net moment, and the values are for another.", "This is the lowest state found from eight collinear starts. The list's distances and energies, per Sc, are from rougher runs with fewer k-points, on the structure relaxed from parallel spins. With the full k-points, and relaxed only where that promised a gain, the best other state lies 2.8 meV per Sc higher. The list leaves out further states, from +18.6 up."]}}